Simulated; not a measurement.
{"formula": "Rb3Sc2NpTe6", "space_group": "C2/m", "property": "relaxed structure and formation energy", "method": {"name": "r²SCAN+rVV10", "program": "dft", "known_error": "On compounds of Pa to Cm in our tests, with or without rVV10, it missed over 50 measured formation enthalpies by 0.07 to 0.08 eV per atom and 147 volumes by 2.2% on average."}, "notes": ["A learned potential took the relaxation's first steps, and DFT finished it. No distortion of lower symmetry was looked for, except any that an order of spins or orbitals brings, so the crystal may be unstable against one.", "The values with spin–orbit coupling rest on a further run, with no atom moved and the spins started along c. All the others leave it out. With Pa to Cm we haven't tested the coupling's effect on the formation energy against measurement, and it can differ much between functionals and between programs.", "The hull is built from a list of measured and predicted phases of these elements, in the same method. Most of those were relaxed by a learned potential and then loosely by DFT, which in a few left the potential's cell as it was.", "In our tests the cohesive energies of 22 transition metals missed by 0.4 eV per atom on average, and a compound carries its elements' errors in proportion.", "In our tests the cohesive energies of Th to Cm missed by up to 1 eV per atom.", "A label such as Rb1 counts that element's sites, in the structure's order.", "The formation energy is relative to bcc Rb, hcp Sc (ferromagnetic in r²SCAN+rVV10, unlike the real metal; the moments lower that metal by about 40 meV per Sc atom), α-Np and trigonal Te.", "Our list of phases has no other structure of this formula, so none was compared.", "A partly filled 5f shell has several states in r²SCAN, and a calculation can end in one that is up to 0.1 eV per atom above the lowest, with another gap and another ranking of the magnetic orders.", "The moments on neptunium are the spins alone, without the orbital moment, which opposes the spin and is usually as large or larger. The real moments on neptunium, and their order, may be quite different, or they may vanish.", "Neptunium has no stable isotope, so this crystal is radioactive.", "Its gap is called direct or indirect in the zone of the magnetic cell, which is twice as large as the crystal's primitive cell and folds its bands.", "With moments on an open 5f shell, the gap in r²SCAN+rVV10 was typically one to two thirds of HSE06's in our tests, both without spin–orbit coupling, which may narrow them.", "With spin–orbit coupling a gap in r²SCAN+rVV10 is usually too narrow, so it needn't be nearer the real one than the gap without.", "r²SCAN+rVV10 can choose the wrong magnetic order, or give one to a crystal that really has none."], "caution": "Some of these results are doubtful; see the notes after them.", "values": {"formation_energy_eV_per_atom": -1.45, "energy_above_hull_meV_per_atom": 11, "cohesive_energy_eV_per_atom": 4.02, "band_gap_eV": 0.96, "gap_is_direct": false, "least_direct_gap_eV": 1.02, "density_g_per_cm3": 5.28, "volume_Å3_per_atom": 35.37, "magnetic_order": "antiferromagnetic", "kind_of_order_is_decided_in_this_method": true, "net_moment_μB_per_formula_unit": 0.0, "formation_energy_with_spin_orbit_eV_per_atom": -1.426, "band_gap_with_spin_orbit_eV": 0.7, "dimensions_of_bonding": 3, "is_polar": false, "nearest_neighbours_Å": {"Sc–Te": 2.97, "Np–Te": 3.14, "Rb–Te": 3.53}, "neighbours": {"Rb1": "6 Te (2 at 3.53 and 4 at 3.65 Å)", "Rb2": "6 Te (2 at 3.55, 2 at 3.62 and 2 at 3.66 Å)", "Sc": "6 Te (2 at 2.97 and 4 at 2.98 Å) [ScTe₆ octahedron, angles 84 to 92°]", "Np": "6 Te (2 at 3.14 and 4 at 3.15 Å) [NpTe₆ octahedron, angles 85 to 95°]", "Te1": "2 Sc at 2.98 Å, 1 Np at 3.14 Å and 3 Rb (1 at 3.53 and 2 at 3.62 Å)", "Te2": "2 Sc at 2.97 and 2.98 Å, 1 Np at 3.15 Å and 3 Rb (1 at 3.55, 1 at 3.65 and 1 at 3.66 Å)"}, "lowest_mixture_of_other_formulas": [{"formula": "RbScTe2", "space_group": "R-3m", "share_of_atoms": 0.667, "formation_energy_eV_per_atom": -1.474, "structure_is_by_analogy": true}, {"formula": "RbNpTe2", "space_group": "R-3m", "share_of_atoms": 0.333, "formation_energy_eV_per_atom": -1.432, "structure_is_from": "Alexandria"}], "energy_above_that_mixture_meV_per_atom": 11}, "structure": {"cell": {"a": 7.629, "b": 13.232, "c": 8.789, "beta": 106.93}, "sites": [["Rb", "2a", 0, 0, 0], ["Rb", "4g", 0, 0.3392, 0], ["Sc", "4h", 0, 0.1675, 0.5], ["Np", "2d", 0, 0.5, 0.5], ["Te", "4i", 0.2139, 0, 0.6944], ["Te", "8j", 0.241, 0.3245, 0.6969]], "relaxed_in": "r²SCAN+rVV10", "before_relaxation": {"source": "a calculated one from the Alexandria database", "space_group": "C2/m", "cell": {"a": 7.679, "b": 13.302, "c": 8.882, "beta": 106.8}, "sites": [["Rb", "2a", 0, 0, 0], ["Rb", "4g", 0, 0.337, 0], ["Sc", "4h", 0, 0.1671, 0.5], ["Np", "2d", 0, 0.5, 0.5], ["Te", "4i", 0.2161, 0, 0.692], ["Te", "8j", 0.2385, 0.3261, 0.6933]]}}, "notes_on_the_results": {"notes": ["Through its 6 Te, Sc shares edges with 3 Sc and 3 Np. Through its 6 Te, Np shares edges with 6 Sc. That count leaves out Rb.", "In its magnetic order, a distortion strains the crystal by up to 0.2%, which is averaged out in the structure that is given.", "Its band edges weren't searched for again with spin–orbit coupling, so its gap with that may be too wide."]}, "run_times": {"relaxation_and_ground_state": ["The learned potential PET-OMat, first guess at the structure, which DFT may not use (12 atoms): 12 s on 4 vCPUs (AMD EPYC).", "r²SCAN+rVV10 single point (12 atoms, 3×3×3 k-mesh, spin-polarised): 2.3 min on 4 vCPUs (Intel Xeon).", "r²SCAN+rVV10 single point, 9 runs (spin-polarised): from 22 s (12 atoms, 48 k-points, light settings) to 2.1 min (12 atoms, 128 k-points) on 16 vCPUs (Intel Xeon), summing to 8.9 min.", "r²SCAN+rVV10 relaxation, 3 runs (spin-polarised): from 3.1 min (12 atoms, 100 k-points, 2 steps) to 55 min (24 atoms, 24 k-points, 10 steps) on 16 vCPUs (Intel Xeon), summing to 63 min.", "r²SCAN+rVV10 relaxation (24 atoms, 60 k-points, spin-polarised, 2 steps): 28 min on 32 vCPUs (Intel Xeon).", "r²SCAN+rVV10 relaxation, with its SCF unconverged (24 atoms, 60 k-points, spin-polarised, 1 step): 36 min on 16 vCPUs (Intel Xeon).", "r²SCAN+rVV10 single point with band energies, 4 runs (24 atoms, spin-polarised): from 6.0 min (60 k-points, bands at 15 k-points) to 12 min (60 k-points, bands at 102 k-points) on 16 vCPUs (Intel Xeon), summing to 36 min.", "r²SCAN+rVV10+SOC single point with band energies, with its SCF unconverged, 2 runs (24 atoms, 18 k-points, bands at 11 k-points): 30 to 95 min each on 16 vCPUs.", "r²SCAN+rVV10+SOC single point with band energies (24 atoms, 18 k-points, bands at 11 k-points): 86 min on 32 vCPUs (Intel Xeon).", "Together these used 133 vCPU-hours."]}}